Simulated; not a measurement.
{"formula": "MgO", "crystal": "MgO", "space_group": "Fm-3m", "property": "how much a point defect lowers the lattice thermal conductivity", "of": {"defect": "Na between the atoms", "charge": 1, "unpaired_electrons": 0, "masses_amu": {"Na": 23.0}, "1e20_per_cm3_as_percent_of_the_atoms": 0.092}, "series": ["Defects between the atoms in MgO, at a charge of +1, as scatterers of heat", "Na between the atoms in MgO, at each charge, as a scatterer of heat", "Na between the atoms in different crystals, at a charge of +1, as a scatterer of heat"], "method": {"programs": "VASP 6.6.1 for the forces, phono3py 4.13 for three-phonon scattering and the Boltzmann equation, FourPhonon 1.3 for four-phonon scattering, and our own scripts for the sum over the three lowest branches, isotope scattering (by Tamura's formula), relaxations, force constants and T-matrix", "steps": ["The defect's spin and starting structure were taken from a separate search of ours in VASP, among several structures. By that search's energies in r²SCAN, set against HSE06's band edges, this is its stable charge for Fermi levels from 0 to 6.49 eV above the valence-band top, in a gap of 6.54 eV.", "It was relaxed in r²SCAN in supercells of 64 and 216 sites, and from r²SCAN's structure in HSE06 and in PBEsol in 64, each at that method's own lattice constants, in a uniform background charge. Since one k-point can distort a defect in the small supercell, r²SCAN relaxed it there with 4 symmetric ones, and the force that one alone then leaves was taken out of the other two methods' relaxations. Its distances and stretching constants are given for the large supercell in r²SCAN, and for the small one in the other two.", "In each of those, force constants were calculated for the guest and its first neighbours, and for any far-moved or spin-bearing atoms and their neighbours, by moves of ±0.02 Å, with symmetry used for equivalent atoms. HSE06 and PBEsol take the change from the small supercell to the large one from r²SCAN. Further out, to about 8 Å, the change in the force constants comes from the defect's strain and the pure crystal's third-order constants.", "Each phonon's rate of scattering is the T-matrix's, which holds to all orders for one defect in an endless crystal (after Mingo and others, 2010). It's averaged over the defect's orientations, multiplied by the concentration, and added to the phonon's other rates. A rate that is given for a frequency is a weighted mean over the phonons within about 12% of it, each scaled to it as the fourth power (or within about 20% and as the square, for the pure crystal's). So near a sharp resonance it can be far from the rate at that very frequency. Mass and bonds interfere, so their separate parts don't add up to the whole. A resonance here is a frequency at which one scattering channel's phase shift rises through an odd multiple of π/2, where that channel scatters as strongly as it can. It may be sharp or very broad, and is counted only if the shift goes on by at least 0.1π before it falls back. The shifts are found with the crystal's spectrum smoothed over about 0.2% of its highest frequency, so a resonance that needs a sharper feature of that spectrum, such as a flat band's edge, isn't counted. In 200 tests on coarser grids of frequencies and wavevectors, 96% gave the same result within 3%. In the others the lowest resonance moved by up to 60%, or was found on only one grid.", "The pure crystal was relaxed in each method, at 0 K and with no thermal expansion. HSE06's was relaxed in r²SCAN with the hybrid's change in the forces and stress added, as found in a supercell of 64 atoms.", "Its harmonic force constants come from moving each atom by ±0.02 Å, in r²SCAN in a supercell of 216 atoms. HSE06's and PBEsol's are those, plus the method's own difference from r²SCAN in 64 atoms. Each supercell has one k-point, away from Γ, and a cutoff of 420 eV. The dipoles' long-range part has VASP's Born charges in PBEsol, and the electronic permittivity in r²SCAN from our DFT code. It's multiplied by 1.01 in HSE06 and 0.92 in PBEsol, as fitted to their distant force constants.", "Its third- and fourth-order constants were fitted to the forces in small, randomly shaken supercells, in r²SCAN and in PBEsol. HSE06 has no fit of its own. It takes r²SCAN's, with the third order multiplied by 0.98, the ratio of the two methods' cubic forces in one shaken supercell.", "The conductivity is the lattice's alone, with three-phonon, four-phonon and natural isotope scattering, and is a mean over directions unless one is named. Relaxation times were summed over a mesh of 29,791 wavevectors, except in the three lowest branches, which our own script summed over 6,000 distinct ones that crowd towards Γ. There the three- and four-phonon rates are interpolated, with the three-phonon ones near Γ calculated on meshes two and four times as fine. For longer waves than were calculated, both are taken to fall as the square of the frequency. What the full solution of the Boltzmann equation adds to the relaxation times' result was taken from a mesh of 9,261 wavevectors, and the tunnelling between branches was added."], "known_error": "This method missed our pass mark against measurements at 300 K. For 11 impurities that give few free carriers, r²SCAN's added thermal resistivity is typically off by a factor of 1.6, either way, where the mark was 1.5. The worst three are off by 2.5 to 3, and the conductivity itself typically by 22%. Of 21 pairs of their samples that differ clearly, 15 are in the right order. A twelfth impurity gave no result. No oxide or interstitial is in that check. It's much worse for dopants that give free carriers. For five in Si, 3C-SiC and GaN, the measured added resistivity is typically four times r²SCAN's, and can be far more, probably because the carriers' own scattering is left out. So these values aren't those of a crystal with that many free carriers. The change in the force constants is cut off beyond the nearest atoms, in every method alike. Against r²SCAN's own forces for a frozen sound wave, on ten dopants, that put the bonds' part of the scattering off by about 10% in the middle of the acoustic band, and by a typical factor of 1.5 (2.7 at worst) at the lowest frequencies tested, either way. Against published calculations of 12 defects, r²SCAN's added resistivity is within 40% for nine. For three shallow dopants it's about two to four times smaller than theirs, which we haven't explained."}, "results": {"r²SCAN": {"mean_conductivity_at_300_K_without_free_carriers_W_per_m_K": {"pure": 50.4, "1e17 per cm³": 50.3, "1e18 per cm³": 49.6, "1e19 per cm³": 45.3, "1e20 per cm³": 29.1, "1e21 per cm³": 8.61}, "defects_per_cm3_that_lower_it_by": {"a tenth": 9.8e+18, "half": 1.5e+20}, "with_1e20_defects_per_cm3": {"fall_at_300_K_percent": 42, "added_thermal_resistivity_at_300_K_m_K_per_kW": 15, "conductivity_at_300_K_with_part_of_the_scattering_W_per_m_K": {"the change of the bonds alone, as if the guest had no mass": 28.4}, "other_conductivities_W_per_m_K": {"at 200 K": {"pure": 81.8, "with_defects": 35.7}, "at 400 K": {"pure": 36.0, "with_defects": 23.8}, "at 600 K": {"pure": 22.3, "with_defects": 16.9}, "with boundaries that limit free paths to 20 nm, at 300 K": {"pure": 19.7, "with_defects": 14.6}, "with boundaries that limit free paths to 100 nm, at 300 K": {"pure": 32.9, "with_defects": 21.3}, "with boundaries that limit free paths to 1000 nm, at 300 K": {"pure": 44.2, "with_defects": 25.9}}, "below_which_half_of_the_heat_is_carried_by_relaxation_times_at_300_K": {"frequency_THz": {"pure": 6.9}, "free_path_nm": {"pure": 33}}, "mean_scattering_rates_of_phonons_at_300_K_per_ns": {"2 THz": {"by_the_defects": 1300, "by_their_bonds_alone": 1300, "in_the_pure_crystal": 55}, "3 THz": {"by_the_defects": 500, "by_their_bonds_alone": 500, "in_the_pure_crystal": 140}, "4 THz": {"by_the_defects": 510, "by_their_bonds_alone": 310, "in_the_pure_crystal": 300}, "6 THz": {"by_the_defects": 330, "by_their_bonds_alone": 340, "in_the_pure_crystal": 330}, "8 THz": {"by_the_defects": 180, "by_their_bonds_alone": 180, "in_the_pure_crystal": 370}, "12 THz": {"by_the_defects": 290, "by_their_bonds_alone": 300, "in_the_pure_crystal": 540}}}, "lowest_resonance": {"frequency_THz": 2.1}, "the_guest's_neighbours": [{"to": "4 O", "distance_Å": 1.96, "stretching_constant_eV_per_Å2": 12.0}, {"to": "4 Mg", "distance_Å": 2.16, "stretching_constant_eV_per_Å2": 5.8}], "principal_stiffnesses_against_moving_that_atom_alone_eV_per_Å2": {"Na": [19.4, 19.4, 19.4]}}, "HSE06": {"mean_conductivity_at_300_K_without_free_carriers_W_per_m_K": {"pure": 51.2, "1e17 per cm³": 51.1, "1e18 per cm³": 50.2, "1e19 per cm³": 45.4, "1e20 per cm³": 28.7, "1e21 per cm³": 8.14}, "defects_per_cm3_that_lower_it_by": {"a tenth": 8.2e+18, "half": 1.3e+20}, "with_1e20_defects_per_cm3": {"fall_at_300_K_percent": 44, "added_thermal_resistivity_at_300_K_m_K_per_kW": 15, "conductivity_at_300_K_with_part_of_the_scattering_W_per_m_K": {"the change of the bonds alone, as if the guest had no mass": 28.2}, "other_conductivities_W_per_m_K": {"at 200 K": {"pure": 83.3, "with_defects": 34.6}, "at 400 K": {"pure": 36.7, "with_defects": 23.6}, "at 600 K": {"pure": 22.6, "with_defects": 16.8}, "with boundaries that limit free paths to 20 nm, at 300 K": {"pure": 19.8, "with_defects": 14.6}, "with boundaries that limit free paths to 100 nm, at 300 K": {"pure": 33.2, "with_defects": 21.3}, "with boundaries that limit free paths to 1000 nm, at 300 K": {"pure": 44.8, "with_defects": 25.8}}, "below_which_half_of_the_heat_is_carried_by_relaxation_times_at_300_K": {"frequency_THz": {"pure": 6.8}, "free_path_nm": {"pure": 34}}, "mean_scattering_rates_of_phonons_at_300_K_per_ns": {"2 THz": {"by_the_defects": 1300, "by_their_bonds_alone": 1300, "in_the_pure_crystal": 53}, "3 THz": {"by_the_defects": 420, "by_their_bonds_alone": 400, "in_the_pure_crystal": 130}, "4 THz": {"by_the_defects": 320, "by_their_bonds_alone": 390, "in_the_pure_crystal": 290}, "6 THz": {"by_the_defects": 320, "by_their_bonds_alone": 330, "in_the_pure_crystal": 330}, "8 THz": {"by_the_defects": 180, "by_their_bonds_alone": 180, "in_the_pure_crystal": 370}, "12 THz": {"by_the_defects": 290, "by_their_bonds_alone": 300, "in_the_pure_crystal": 540}}}, "lowest_resonance": {"frequency_THz": 1.8}, "the_guest's_neighbours": [{"to": "4 O", "distance_Å": 1.95, "stretching_constant_eV_per_Å2": 12.1}, {"to": "4 Mg", "distance_Å": 2.16, "stretching_constant_eV_per_Å2": 6.1}], "principal_stiffnesses_against_moving_that_atom_alone_eV_per_Å2": {"Na": [19.1, 19.1, 19.1]}}, "PBEsol": {"mean_conductivity_at_300_K_without_free_carriers_W_per_m_K": {"pure": 50.5, "1e17 per cm³": 50.4, "1e18 per cm³": 49.6, "1e19 per cm³": 44.9, "1e20 per cm³": 28.2, "1e21 per cm³": 7.92}, "defects_per_cm3_that_lower_it_by": {"a tenth": 8.7e+18, "half": 1.3e+20}, "with_1e20_defects_per_cm3": {"fall_at_300_K_percent": 44, "added_thermal_resistivity_at_300_K_m_K_per_kW": 16, "conductivity_at_300_K_with_part_of_the_scattering_W_per_m_K": {"the change of the bonds alone, as if the guest had no mass": 27.7}, "other_conductivities_W_per_m_K": {"at 200 K": {"pure": 81.1, "with_defects": 33.9}, "at 400 K": {"pure": 36.2, "with_defects": 23.3}, "at 600 K": {"pure": 22.3, "with_defects": 16.5}, "with boundaries that limit free paths to 20 nm, at 300 K": {"pure": 20.0, "with_defects": 14.6}, "with boundaries that limit free paths to 100 nm, at 300 K": {"pure": 33.5, "with_defects": 21.2}, "with boundaries that limit free paths to 1000 nm, at 300 K": {"pure": 44.8, "with_defects": 25.5}}, "below_which_half_of_the_heat_is_carried_by_relaxation_times_at_300_K": {"frequency_THz": {"pure": 6.9}, "free_path_nm": {"pure": 30}}, "mean_scattering_rates_of_phonons_at_300_K_per_ns": {"2 THz": {"by_the_defects": 1300, "by_their_bonds_alone": 1300, "in_the_pure_crystal": 55}, "3 THz": {"by_the_defects": 450, "by_their_bonds_alone": 390, "in_the_pure_crystal": 150}, "4 THz": {"by_the_defects": 290, "by_their_bonds_alone": 450, "in_the_pure_crystal": 290}, "6 THz": {"by_the_defects": 290, "by_their_bonds_alone": 300, "in_the_pure_crystal": 310}, "8 THz": {"by_the_defects": 170, "by_their_bonds_alone": 170, "in_the_pure_crystal": 350}, "12 THz": {"by_the_defects": 290, "by_their_bonds_alone": 300, "in_the_pure_crystal": 550}}}, "lowest_resonance": {"frequency_THz": 1.8}, "the_guest's_neighbours": [{"to": "4 O", "distance_Å": 1.96, "stretching_constant_eV_per_Å2": 11.4}, {"to": "4 Mg", "distance_Å": 2.17, "stretching_constant_eV_per_Å2": 6.0}], "principal_stiffnesses_against_moving_that_atom_alone_eV_per_Å2": {"Na": [18.3, 18.3, 18.3]}}}, "agreement": "At 300 K, 1e20 of these defects per cm³ lower the mean conductivity by 42% in r²SCAN, 44% in HSE06 and 44% in PBEsol. So the methods agree closely on the added resistivity, whose largest value is 1.08 times the smallest. The lowest resonance is at 2.1 THz in r²SCAN, 1.8 THz in HSE06 and 1.8 THz in PBEsol.", "structure": {"host": {"cell_in_Å": {"r²SCAN": {"a": 4.193}, "HSE06": {"a": 4.197}, "PBEsol": {"a": 4.208}}, "sites_in_r²SCAN": [["Mg", "4a", 0.0, 0.0, 0.0], ["O", "4b", 0.5, 0.5, 0.5]], "starting_structure": "a measured one from the Crystallography Open Database"}, "the_guest's_place_in_r²SCAN_as_fractions_of_the_cell": [0.25, 0.25, 0.75], "nearby_atoms_in_r²SCAN_in_Å_from_the_guest_with_x_along_a_and_y_in_the_plane_of_a_and_b": [["Na", 0.0, 0.0, 0.0], ["O", -1.13, 1.13, 1.13], ["O", 1.13, -1.13, 1.13], ["O", -1.13, -1.13, -1.13], ["O", 1.13, 1.13, -1.13], ["Mg", -1.25, -1.25, 1.25], ["Mg", 1.25, 1.25, 1.25], ["Mg", -1.25, 1.25, -1.25], ["Mg", 1.25, -1.25, -1.25]]}, "notes": {"on all the methods": ["These values are for this defect alone, spread at random, with no clusters or precipitates. The higher concentrations may be far more than the crystal can dissolve.", "A charged defect comes with free carriers or with other defects that balance its charge, and their own scattering is left out, as is any heat that carriers conduct. For a shallow dopant, the free carriers can scatter more than the dopant does.", "The charge's pull on the ions is included only within the supercell. In 16 tests in r²SCAN, carrying it on to 11 Å by Coulomb's law typically raised the added resistivity by about 10% (from −4 to +21%), so it's probably a little low here, unless other charges screen that pull. The rates at the lowest frequencies typically rose by half, and at most nearly threefold, while some others fell. In 56 more tests it moved the lowest resonance by over 10% in about a tenth, and at most by a factor of two.", "Spin–orbit coupling is left out.", "In r²SCAN, the added resistivity at 1e20 per cm³ changes by 0.53% without the finest mesh of wavevectors, by relaxation times.", "The pure crystal's own force constants and scattering rates were calculated once beforehand, in 138 core-hours, which the runs below leave out.", "VASP prints its BRMIX warning once in a charged cell's first, rough run, since that starts from neutral atoms' density. That one is harmless."], "on r²SCAN": ["Left free, it lost some of the symmetry of r²SCAN's structure in the small supercell, but gained under 1 meV by that. The single k-point lacks that symmetry too and is the likely cause, so it was relaxed again with the symmetry held, and that is the structure used."]}, "run_times": ["r²SCAN relaxation in VASP, 6 runs (65 to 217 atoms): 65 to 1,639 s each on 32 vCPUs (AMD EPYC, Intel Xeon).", "r²SCAN relaxation in VASP (65 atoms): 199 s on 16 vCPUs (AMD EPYC).", "r²SCAN force constants in VASP (65 atoms): 1,159 s on 16 vCPUs (AMD EPYC).", "the change in the force constants, and the supercell's stability, 4 runs: 2 s each on 4 vCPUs (AMD EPYC, Intel Xeon).", "r²SCAN force constants in VASP, 2 runs (217 atoms): 1,152 to 1,865 s each on 32 vCPUs (Intel Xeon).", "the T-matrix, and the Boltzmann equation in phono3py, 3 runs: 338 to 525 s each on 16 vCPUs (AMD EPYC, Intel Xeon).", "the scattering's phase shifts, for any resonances, 3 runs: 79 to 87 s each on 16 vCPUs (AMD EPYC).", "HSE06 relaxation in VASP (65 atoms): 200 s on 16 vCPUs (AMD EPYC).", "HSE06 force constants in VASP (65 atoms): 1,225 s on 16 vCPUs (AMD EPYC).", "PBEsol relaxation in VASP (65 atoms): 58 s on 16 vCPUs (AMD EPYC).", "PBEsol force constants in VASP (65 atoms): 285 s on 16 vCPUs (AMD EPYC)."]}